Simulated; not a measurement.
{"formula": "Ni4GeSi3", "space_group": "P2_1/m", "property": "band gap", "method": {"name": "HSE06, without phonons or spin–orbit coupling", "program": "dft", "known_error": "In our tests HSE06 closed several narrow gaps, of up to 0.3 eV, and an optical one of 0.75 eV. A zero can also be false where the real crystal has a lower symmetry."}, "structure": {"cell": {"a": 5.175, "b": 3.358, "c": 11.275, "beta": 90.07}, "sites": [["Ni", "2e", 0.0057, 0.25, 0.0925], ["Ni", "2e", 0.0125, 0.25, 0.592], ["Ni", "2e", 0.4964, 0.25, 0.6533], ["Ni", "2e", 0.5126, 0.25, 0.1521], ["Ge", "2e", 0.1838, 0.25, 0.2921], ["Si", "2e", 0.183, 0.25, 0.7939], ["Si", "2e", 0.6801, 0.25, 0.9586], ["Si", "2e", 0.6818, 0.25, 0.4604]], "relaxed_in": "r²SCAN", "starting_structure": "an ordered model of a disordered alloy, made by putting other elements into a structure from the Materials Project or the Crystallography Open Database and relaxing it with the learned potential PET-OMat"}, "values": {"band_gap_eV": 0.0}, "ground_state": {"method": "r²SCAN", "program": "dft", "energy_above_hull_meV_per_atom": 23, "band_gap_eV": 0.0, "magnetic_order": "none"}, "run_times": {"this_property": ["HSE06 single point with band energies (16 atoms, 80 k-points, bands at 8 k-points): 4.1 min on 16 vCPUs (AMD EPYC)."]}}